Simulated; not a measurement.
{"formula": "MgMn5Cr(PO4)6", "space_group": "P1", "property": "magnetic ground state among collinear orders", "method": {"name": "r²SCAN+U (U = 1.7 eV on Mn and 1 eV on Cr)", "program": "dft", "known_error": "On oxides and halides with a U in our tests, it told rightly whether a magnet has a net moment or is an antiferromagnet in 158 of 184, missed measured ordered moments by 0.3 μB on average, and gave an order to 10 of 11 that really have none. Its competing phases and elements may have used any of our builds. Put on one zero, their energies agreed within 0.13 meV per atom in nine of ten, but about one magnetic run in fifty ended in another state."}, "notes": ["The moments are spins alone, and a site's is that within a sphere whose radius is about 0.4 of its atom's shortest bond.", "A label such as Mn1 counts that element's sites, in the structure's order.", "In our tests on oxides, the gap in r²SCAN with a U missed measured ones by 0.5 eV on average, and was about as often too wide as too narrow."], "caution": "Some of these results are doubtful; see the notes after them.", "values": {"magnetic_order": "ferrimagnetic", "kind_of_order_is_decided_in_this_method": false, "net_moment_μB_per_formula_unit": 9.0, "magnetisation_T": 0.24, "site_moments_μB": {"Mn1": 3.37, "Mn2": -3.27, "Mn3": -3.29, "Mn4": 4.25, "Mn5": 4.2, "Cr": 2.37, "O9": -0.05, "O13": 0.04, "O15": 0.03, "O21": 0.05}, "list_of_orders": [{"order": "the ground state's order (spins opposed in all of the Mn3–Mn4 pairs at 2.94 Å, none of the Cr–Mn4 pairs at 3.23 Å, none of the Mn1–Mn5 pairs at 3.24 Å, all of the Mn2–Mn5 pairs at 3.33 Å and all of the Mn3–Mn5 pairs at 4.20 Å)", "energy_meV_per_magnetic_atom": -2.1}, {"order": "spins opposed in all of the Mn3–Mn4 pairs at 2.94 Å, none of the Cr–Mn4 pairs at 3.23 Å, all of the Mn1–Mn5 pairs at 3.24 Å, all of the Mn2–Mn5 pairs at 3.33 Å and all of the Mn3–Mn5 pairs at 4.20 Å", "energy_meV_per_magnetic_atom": -1.9}, {"order": "spins opposed in all of the Mn3–Mn4 pairs at 2.94 Å, all of the Cr–Mn4 pairs at 3.23 Å, none of the Mn1–Mn5 pairs at 3.24 Å, none of the Mn2–Mn5 pairs at 3.33 Å and all of the Mn3–Mn5 pairs at 4.20 Å", "energy_meV_per_magnetic_atom": -1.8}, {"order": "parallel spins", "energy_meV_per_magnetic_atom": 0}, {"order": "Cr opposed to Mn (spins opposed in none of the Mn3–Mn4 pairs at 2.94 Å, all of the Cr–Mn4 pairs at 3.23 Å, none of the Mn1–Mn5 pairs at 3.24 Å, none of the Mn2–Mn5 pairs at 3.33 Å and none of the Mn3–Mn5 pairs at 4.20 Å)", "energy_meV_per_magnetic_atom": 2.7}]}, "structure": {"cell": {"a": 8.458, "b": 8.223, "c": 8.552, "alpha": 92.51, "beta": 116.14, "gamma": 119.51}, "sites": [["Mg", "1a", 0.0087, 0.0095, 0.017], ["Mn", "1a", 0.1813, 0.4776, 0.2757], ["Mn", "1a", 0.5664, 0.7781, 0.9592], ["Mn", "1a", 0.6131, 0.2894, 0.4896], ["Mn", "1a", 0.8368, 0.0924, 0.5772], ["Mn", "1a", 0.8388, 0.5906, 0.1726], ["Cr", "1a", 0.1809, 0.9841, 0.7724], ["P", "1a", 0.0879, 0.5739, 0.575], ["P", "1a", 0.1222, 0.1045, 0.4013], ["P", "1a", 0.3672, 0.8827, 0.1583], ["P", "1a", 0.4094, 0.3841, 0.0928], ["P", "1a", 0.6876, 0.6807, 0.6811], ["P", "1a", 0.6865, 0.1692, 0.8758], ["O", "1a", 0.0522, 0.0438, 0.5402], ["O", "1a", 0.0909, 0.59, 0.3933], ["O", "1a", 0.0505, 0.7274, 0.6167], ["O", "1a", 0.0617, 0.2491, 0.3416], ["O", "1a", 0.2278, 0.673, 0.1532], ["O", "1a", 0.2806, 0.2482, 0.8944], ["O", "1a", 0.2209, 0.939, 0.0245], ["O", "1a", 0.232, 0.3312, 0.1367], ["O", "1a", 0.2851, 0.5968, 0.7251], ["O", "1a", 0.3592, 0.2004, 0.4866], ["O", "1a", 0.4485, 0.0614, 0.7989], ["O", "1a", 0.5239, 0.9089, 0.1021], ["O", "1a", 0.4989, 0.6556, 0.5169], ["O", "1a", 0.5773, 0.36, 0.2354], ["O", "1a", 0.5102, 0.0245, 0.3605], ["O", "1a", 0.5479, 0.6001, 0.1032], ["O", "1a", 0.6945, 0.6898, 0.8683], ["O", "1a", 0.7382, 0.5328, 0.6561], ["O", "1a", 0.7392, 0.1963, 0.7249], ["O", "1a", 0.7571, 0.0298, 0.9519], ["O", "1a", 0.8213, 0.3635, 0.0329], ["O", "1a", 0.8907, 0.9004, 0.7376], ["O", "1a", 0.8911, 0.3641, 0.5276], ["O", "1a", 0.9935, 0.9188, 0.23]], "relaxed_in": "r²SCAN+U (U = 1.7 eV on Mn and 1 eV on Cr)", "starting_structure": "a calculated one from the Materials Project"}, "ground_state": {"method": "r²SCAN+U", "program": "dft", "energy_above_hull_meV_per_atom": 51}, "notes_on_the_results": {"notes": ["By their coarse meshes of k-points, the list's energies can be several meV off.", "The crystal's relaxation moved far from the starting structure.", "The magnetic order is undecided, since the lowest states are too close to rank with confidence. One of them has opposed spins and no net moment, and the values are for another. Spins are opposed in all of the Mn3–Mn4 pairs at 2.94 Å and in none of the Cr–Mn4 pairs at 3.23 Å.", "This is the lowest state found from 48 collinear starts. The list's distances and energies, per Mn or Cr atom, are from rougher runs with fewer k-points, on the structure relaxed from parallel spins. With the full k-points, and relaxed only where that promised a gain, this state lies 2.1 meV per Mn or Cr atom below parallel spins. Relaxing this order promised next to no gain, so its structure is the one to which the parallel start relaxed. The list leaves out further states, from −1.7 up.", "The electrons with a U may settle in several states, and this is the lowest that a search found in this cell."]}}